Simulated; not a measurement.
{"material": "amorphous Sn₄₆Zn₂₈W₁₇Si₉ oxide", "family": "amorphous oxide semiconductors", "design": {"base": "Sn", "second": "Zn", "second_percent": 28, "third": "W", "third_percent": 17, "fourth": "Si", "fourth_percent": 9}, "nominal_atomic_percent": {"O": 65.4, "Si": 3.11, "Sn": 15.92, "W": 5.88, "Zn": 9.69}, "method": "One cell of this glass, which learned potentials quenched from the melt and DFT then relaxed. One cell's values scatter about the glass's. Springs kept the hot anions from pairing. So fast a quench leaves more disorder than a real glass has, and the composition may really crystallise or unmix. VASP then calculated the cells in r²SCAN+rVV10 at one k-point, without spin. A cell counts as relaxed if no force is over 0.15 eV/Å. A learned potential proposes how the ions follow a strain or a field, and directions in which it slides are pinned. That can leave one cell's modulus a fifth too high. The moduli are Voigt's averages, an upper bound. Neighbours are counted within 1.32 times the cation's usual distance to its three nearest anions, and their means are over the cations. The mean bond length averages each kind of bond's median. The formation energy is from the elements' crystals and molecules, whose runs had their own cutoff and k-meshes, with no correction. The electrons' responses are plain r²SCAN's. ε∞ is from our DFT code, by perturbation theory on a 3×3×3 mesh, with the cells as VASP had relaxed them. The ions' part of κ is VASP's, with Born charges from a finite field at one k-point. The spectrum is VASP's, of independent electrons on a 3×3×3 mesh, with the empty bands raised by HSE06's shift. Tauc's line is fitted where α is 30,000 to 200,000 per cm, and no gap is given where it ends well below the cells' lowest transitions. The index is at 633 nm, from our DFT code's ε∞, with that spectrum's dispersion.", "check_against_measurements": {"summary": "Against measurements on dense films and bulk glasses of oxides and oxynitrides, this method's mean error, and its root-mean-square error in a change, were: density 1% low and 5% (45 cases); Young's modulus 18% low and 21% (29 cases); index 1% high and 3% (34 cases); dielectric constant κ 3% low and 37% (76 cases); Tauc gap 13% low and 23% (31 cases, and 1 with no value). Over amorphous materials of all sorts, they were 1% high and 2% for 50 bond lengths, and 1% high and 13% for 53 coordination numbers. No formation energy or thermal conductivity was compared. Those cases had ε∞ from VASP's finite field at one k-point, so the index and κ with our DFT code's ε∞ haven't been compared with measurements.", "properties": {"density": {"bar": "met", "least_change_taken_as_resolved": "12%"}, "Young's modulus": {"bar": "missed, with an error in a change of 21% (23% among films), against a bar of 11% and 64% for predicting no change", "least_change_taken_as_resolved": "26%"}, "refractive index": {"bar": "missed, with an error in a change of 4.1% among films, against a bar of 3.5% and 19% for predicting no change", "least_change_taken_as_resolved": "7%"}, "dielectric constant κ": {"bar": "missed, with an error in a change of 37% (45% among films), against a bar of 15% and 90% for predicting no change", "least_change_taken_as_resolved": "57%"}, "mean bond length": {"bar": "missed, with an error in a change of 2.7% among films, against a bar of 2% and 22% for predicting no change", "least_change_taken_as_resolved": "4%"}, "mean coordination number": {"bar": "missed, with an error in a change of 13% (15% among films), against a bar of 10% and 69% for predicting no change", "least_change_taken_as_resolved": "17%"}}}, "atoms_in_the_cell": {"O": 66, "Si": 3, "Sn": 16, "W": 6, "Zn": 10}, "density_g_per_cm3": 5.897, "youngs_modulus_gpa": 95.129, "mean_coordination": 5.114, "mean_bond_length_angstrom": 1.983, "formation_energy_ev_per_atom": -1.906, "static_dielectric_constant": 12.6, "refractive_index": 2.01, "tauc_gap_ev": 3.248, "bulk_modulus_gpa": 77.427, "shear_modulus_gpa": 36.723, "electronic_dielectric_constant": 3.864, "hse06_gap_between_levels_at_gamma_ev": 3.15, "failures": [], "structure_from_the_learned_potential": {"cubic_cell_side_angstrom": 11.125, "positions_angstrom": {"O": [[2.119, 7.198, 1.166], [10.441, 3.008, 6.657], [10.719, 11.005, 8.365], [4.864, 9.391, 10.083], [8.327, 1.686, 2.057], [10.812, 8.149, 0.287], [4.198, 2.582, 6.389], [6.459, 5.055, 6.019], [7.767, 3.636, 7.803], [9.226, 1.71, 9.044], [6.615, 1.249, 6.281], [4.055, 6.959, 6.739], [6.154, 7.194, 8.728], [3.52, 0.86, 9.825], [6.05, 6.642, 0.692], [5.957, 3.694, 10.711], [3.238, 7.709, 3.465], [3.915, 6.244, 10.689], [8.794, 9.059, 2.838], [10.899, 9.509, 5.946], [6.304, 0.839, 3.258], [4.264, 5.496, 2.361], [3.269, 10.799, 2.201], [8.182, 10.025, 5.108], [1.051, 2.686, 4.393], [1.068, 4.521, 0.914], [6.021, 1.993, 8.75], [10.095, 8.381, 8.667], [5.619, 3.837, 3.876], [5.493, 9.444, 4.186], [2.666, 8.996, 5.705], [9.503, 4.889, 4.771], [0.892, 5.359, 3.529], [0.621, 6.679, 5.774], [8.129, 2.823, 4.687], [5.08, 1.4, 1.114], [1.562, 0.971, 6.81], [3.391, 5.177, 4.85], [9.283, 3.31, 0.139], [10.677, 10.602, 2.053], [5.269, 4.904, 8.192], [0.17, 8.03, 3.449], [3.301, 3.198, 3.019], [9.31, 7.423, 5.0], [2.321, 9.614, 8.505], [9.862, 6.203, 2.205], [1.01, 2.909, 9.262], [1.407, 1.715, 1.518], [7.153, 6.612, 3.434], [7.02, 10.178, 1.102], [9.537, 10.844, 10.799], [3.621, 0.531, 4.604], [4.596, 8.54, 1.421], [10.671, 5.688, 10.23], [7.927, 4.335, 2.184], [8.049, 10.376, 8.659], [7.282, 1.398, 10.88], [10.314, 3.189, 2.628], [1.337, 10.371, 3.637], [8.193, 7.924, 0.013], [9.771, 0.797, 4.492], [1.552, 10.281, 0.229], [6.69, 7.665, 6.091], [7.855, 5.344, 10.02], [4.836, 10.654, 7.636], [9.213, 6.242, 7.598]], "Si": [[4.169, 4.474, 3.63], [9.333, 0.023, 9.232], [8.957, 3.158, 1.715]], "Sn": [[7.228, 8.481, 4.246], [10.2, 2.789, 4.691], [7.784, 3.061, 9.748], [10.413, 9.952, 4.034], [5.788, 5.585, 10.113], [10.237, 7.817, 6.787], [3.478, 9.68, 3.952], [0.348, 6.412, 0.781], [9.172, 6.869, 9.591], [1.313, 3.466, 2.566], [0.162, 1.741, 8.014], [2.59, 7.001, 5.227], [9.42, 9.362, 0.912], [7.71, 0.802, 4.681], [5.902, 3.231, 7.115], [7.399, 4.707, 4.159]], "W": [[3.792, 10.383, 9.092], [3.897, 6.942, 1.284], [6.784, 0.796, 1.357], [5.733, 6.538, 7.09], [10.603, 6.454, 3.905], [1.443, 11.042, 1.756]], "Zn": [[9.272, 4.495, 6.986], [1.438, 10.166, 6.773], [4.239, 1.382, 2.939], [4.74, 0.676, 6.08], [11.103, 3.745, 10.5], [7.782, 6.302, 1.513], [6.244, 8.6, 0.086], [2.49, 2.076, 5.559], [6.718, 0.303, 8.052], [4.817, 2.171, 10.334]]}}, "structure_relaxed_by_dft": {"cubic_cell_side_angstrom": 11.054, "positions_angstrom": {"O": [[2.122, 7.179, 1.219], [10.394, 2.979, 6.544], [10.608, 10.917, 8.186], [4.702, 9.421, 10.207], [8.302, 1.662, 1.986], [10.864, 8.245, 0.399], [4.073, 2.614, 6.423], [6.369, 5.019, 5.967], [7.722, 3.602, 7.708], [9.158, 1.698, 8.914], [6.431, 1.2, 6.29], [3.997, 6.886, 6.741], [6.116, 7.166, 8.736], [3.326, 1.06, 9.779], [6.013, 6.63, 0.709], [5.928, 3.66, 10.729], [3.272, 7.629, 3.46], [3.856, 6.185, 10.702], [8.815, 9.135, 2.856], [10.866, 9.452, 5.823], [6.329, 0.776, 3.221], [4.333, 5.449, 2.402], [3.367, 10.76, 2.178], [8.064, 9.911, 5.273], [1.027, 2.599, 4.279], [1.058, 4.525, 0.861], [5.95, 2.027, 8.725], [9.972, 8.353, 8.599], [5.567, 3.702, 3.895], [5.526, 9.347, 4.148], [2.66, 8.935, 5.655], [9.434, 4.834, 4.691], [0.912, 5.292, 3.496], [0.594, 6.626, 5.741], [8.051, 2.743, 4.686], [5.08, 1.387, 1.108], [1.576, 0.979, 6.736], [3.347, 5.106, 4.853], [9.22, 3.312, 0.074], [10.784, 10.569, 1.897], [5.249, 4.858, 8.171], [0.213, 7.953, 3.401], [3.276, 3.17, 2.975], [9.228, 7.381, 4.929], [2.166, 9.534, 8.474], [9.816, 6.153, 2.164], [0.98, 2.954, 9.127], [1.504, 1.678, 1.418], [7.125, 6.549, 3.41], [7.08, 10.057, 1.053], [9.538, 10.794, 10.659], [3.668, 0.525, 4.627], [4.631, 8.508, 1.52], [10.583, 5.742, 10.134], [7.858, 4.283, 2.152], [7.927, 10.294, 8.6], [7.262, 1.339, 10.76], [10.261, 3.156, 2.551], [1.455, 10.288, 3.491], [8.187, 7.838, 0.006], [9.682, 0.721, 4.407], [1.972, 10.231, 0.023], [6.649, 7.592, 6.075], [7.769, 5.28, 9.945], [4.592, 10.624, 7.881], [9.116, 6.209, 7.479]], "Si": [[4.144, 4.412, 3.64], [9.244, 0.009, 9.097], [8.903, 3.137, 1.643]], "Sn": [[7.262, 8.4, 4.258], [10.109, 2.702, 4.597], [7.703, 3.027, 9.645], [10.499, 9.914, 3.9], [5.7, 5.53, 10.097], [10.13, 7.823, 6.713], [3.546, 9.623, 3.934], [0.356, 6.441, 0.75], [9.024, 6.805, 9.452], [1.311, 3.437, 2.485], [0.15, 1.734, 7.919], [2.57, 6.946, 5.211], [9.334, 9.348, 0.87], [7.6, 0.708, 4.761], [5.85, 3.185, 7.034], [7.333, 4.638, 4.128]], "W": [[3.461, 10.366, 9.354], [3.901, 6.922, 1.377], [6.773, 0.759, 1.322], [5.685, 6.493, 7.09], [10.548, 6.382, 3.878], [1.596, 10.94, 1.596]], "Zn": [[9.215, 4.454, 6.876], [1.431, 10.106, 6.734], [4.332, 1.419, 3.008], [4.447, 0.65, 6.331], [11.021, 3.803, 10.369], [7.756, 6.249, 1.49], [6.187, 8.554, 0.059], [2.458, 2.125, 5.47], [6.474, 0.219, 8.125], [4.719, 2.221, 10.295]]}}, "run_times": ["r²SCAN response to a field in our DFT code, 4 runs (99 to 101 atoms): 33 to 43 s each on one H100."]}